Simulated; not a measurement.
{"material": "amorphous SiO₂/largely crystalline HfO₂ with an oxide layer of 50% Ga and 50% Zr", "family": "dipole layers between amorphous silica and largely crystalline hafnia", "design": {"dopant": "Zr", "codopant": "Ga", "share": 50}, "added_cations_1e14_per_cm2": {"Ga": 3.63, "Zr": 3.63}, "method": "Learned potentials made this structure. NEP89 quenched the two films, and PET-MAD relaxed them, and then, with every mass set to 25 u, melted the middle of the stack at 5000 K, held it at 3200 K for 4.5 ps, cooled it to 1400 K in 9 ps and then to 100 K, and relaxed it. r²SCAN at 500 eV (PAW, Γ point, dipole correction) then relaxed it for up to 12 steps, towards 0.12 eV/Å. Atoms tagged 0 stayed where the potentials put them, and those tagged 2 moved as one body. The undoped stacks' and crystalline oxides' values were calculated beforehand in the DFT code, with the same PAW files. A threshold shift is the vacuum step of a blank, which is the same stack with a layer of HfO₂, less this stack's.", "check_against_measurements": "This method missed its check: for six elements, differences between mean shifts were 0.32 V off, where 0.25 was allowed and predicting no change gives 0.44. That supports a large change's direction, and not its size. The other quantities are unchecked. No measured shift was compared for Ga. No measured shift was compared for Zr.", "limits": "There is no silicon channel, gate metal or fixed charge, and the layer was put at the interface by hand. The potentials have no explicit long-range electrostatics. PET-MAD's energies favour large dipoles more than r²SCAN's do, so it probably exaggerates differences between layers. The slab's free faces can set its gap. The melt's height is fixed by an assumed volume for each oxide, which the added thickness mostly repeats.", "note": "This is one small glass. Its step scatters from glass to glass by 0.6 to 1.2 V, depending on the layer, so only the mean of many is a prediction. A state's shares are as the DFT code divides it among the atoms, and another division would give other shares.", "zero_of_the_shifts": "The blank only adds HfO₂ to HfO₂, which should shift nothing, yet its vacuum step lies 0.26 ± 0.05 V from that of the stack with no layer, for an unknown cause. So the zero of these shifts is unsure by about that much, and those from the blank were mostly more negative than the measured ones.", "threshold_shift_of_all_cells_V": {"mean": 0.006, "standard_error": 0.062, "cells": 125, "mean_from_the_stack_with_no_layer": 0.278}, "r2SCAN": {"vacuum_step_hafnia_less_silica_eV": -1.859, "slab_gap_eV": 4.101, "highest_filled_state_shares": {"O": 0.93, "Si": 0.03, "Hf": 0.0, "Ga": 0.0, "Zr": 0.03}, "lowest_empty_state_shares": {"O": 0.43, "Si": 0.0, "Hf": 0.42, "Ga": 0.07, "Zr": 0.08}, "threshold_shift_V": 0.569, "largest_force_left_eV_per_angstrom": 0.051, "dopants": {"Ga": {"effective_coordination_number": 4.12, "oxygen_bond_angstrom": 1.859, "share_of_its_oxygens_on_Si": 0.13, "share_of_its_oxygens_on_Hf": 0.67}, "Zr": {"effective_coordination_number": 4.78, "oxygen_bond_angstrom": 2.046, "share_of_its_oxygens_on_Si": 0.19, "share_of_its_oxygens_on_Hf": 0.56}}, "Si_O_Si_bridges": 45, "oxygens_on_one_Si": 6, "O_O_bonds": 0}, "structure_from_the_learned_potentials": {"cell_angstrom": [10.5, 10.5, 29.0], "elements": "O O O Si O Si Si Si Si O O O Si O O Si O O Si O Si O O Si O Si O Si O Si O O O O O Si O O Si O Si O O O O O O Si O O O O O O O Si O Si Si Si Si O Si O O O O O Si O O O O Hf O Hf Hf O O O O O O O O O Hf Hf O O O Hf O Hf O O O O Hf O Hf O O O Hf O Hf Hf O O O O Hf Hf Hf O Hf Hf O Hf O O O Hf Hf Hf O O O Hf O Hf O O O O O O O O Hf O O O Ga O O Ga Zr O O O O Ga Zr Ga Zr O O O O O O O O Zr", "tags": "1010011110010111110000110000100011111101010100100001000111101011010101002212212212222111212111222221221121112122122111121111221212211121211112221111111111111111111111", "positions_angstrom": [[1.26, 5.472, 12.397], [8.64, 5.703, 7.617], [2.032, 9.748, 9.214], [5.654, 4.928, 6.807], [6.681, 10.021, 8.916], [5.882, 0.886, 9.19], [0.144, 4.359, 11.842], [2.404, 6.331, 11.513], [1.568, 4.796, 9.319], [6.353, 4.644, 8.254], [8.553, 8.902, 7.499], [0.59, 2.893, 12.298], [1.719, 0.686, 8.598], [8.655, 1.818, 11.469], [7.805, 7.073, 12.468], [9.227, 0.29, 11.266], [4.705, 0.403, 10.214], [0.253, 0.347, 11.799], [2.967, 1.622, 6.029], [2.766, 3.223, 5.718], [8.082, 9.222, 8.996], [2.188, 3.916, 8.087], [7.907, 8.002, 10.042], [1.322, 1.564, 11.639], [8.873, 7.211, 5.47], [7.969, 4.474, 8.464], [9.904, 9.843, 5.458], [2.728, 4.519, 6.671], [9.215, 4.8, 12.437], [0.227, 0.651, 5.999], [0.451, 7.987, 6.839], [4.494, 1.259, 5.535], [5.882, 2.778, 14.614], [9.127, 10.286, 9.711], [8.138, 4.15, 10.045], [2.706, 8.322, 9.452], [1.61, 1.622, 9.994], [6.036, 8.953, 11.67], [8.563, 2.838, 6.076], [3.491, 9.441, 12.178], [8.208, 5.837, 6.046], [6.679, 2.015, 9.947], [2.876, 1.287, 7.623], [6.941, 5.112, 13.91], [8.455, 3.114, 7.69], [5.592, 3.574, 5.942], [2.784, 5.248, 10.334], [9.53, 8.482, 6.285], [0.432, 0.506, 7.614], [6.58, 5.996, 5.999], [1.726, 0.815, 5.337], [3.361, 6.765, 12.741], [4.114, 5.325, 6.933], [0.811, 6.047, 8.626], [7.326, 1.817, 5.66], [7.539, 8.389, 11.607], [6.54, 3.399, 12.079], [5.882, 3.93, 13.463], [4.632, 9.478, 11.057], [1.43, 6.865, 7.374], [7.54, 2.889, 10.94], [1.761, 5.754, 6.222], [8.301, 5.822, 13.37], [0.346, 4.257, 10.231], [8.563, 4.352, 5.39], [1.855, 7.597, 10.66], [5.712, 1.647, 7.774], [4.24, 8.377, 9.912], [5.797, 2.002, 6.203], [8.467, 9.632, 12.117], [2.737, 7.598, 8.004], [9.898, 2.016, 5.695], [8.291, 3.036, 21.85], [9.765, 10.035, 23.234], [2.536, 1.463, 12.719], [9.766, 3.035, 23.235], [1.927, 8.285, 22.131], [4.438, 8.352, 19.592], [0.56, 4.783, 23.602], [3.04, 6.535, 21.847], [1.448, 2.956, 17.837], [5.761, 6.537, 21.653], [8.619, 1.286, 23.663], [3.368, 4.785, 23.661], [8.289, 6.538, 21.851], [0.64, 1.339, 15.42], [5.507, 3.084, 19.521], [3.208, 8.266, 17.944], [0.56, 8.286, 23.605], [9.713, 8.238, 19.266], [5.76, 10.035, 21.654], [5.593, 10.066, 19.59], [0.888, 4.542, 15.171], [0.468, 6.492, 19.416], [0.514, 3.034, 21.647], [5.808, 1.285, 23.61], [3.042, 3.035, 21.846], [8.62, 8.287, 23.663], [4.514, 3.034, 23.237], [4.084, 3.032, 18.035], [7.178, 1.286, 22.138], [3.367, 1.286, 23.66], [6.872, 8.243, 20.122], [3.968, 8.642, 16.129], [7.179, 4.786, 22.137], [9.828, 0.113, 17.637], [5.594, 6.542, 19.539], [0.384, 10.028, 19.43], [0.511, 10.034, 21.648], [6.947, 4.775, 20.006], [0.512, 6.536, 21.648], [8.621, 4.788, 23.662], [0.199, 6.633, 15.82], [7.176, 8.287, 22.14], [1.93, 4.784, 22.131], [1.698, 1.265, 19.874], [3.116, 4.873, 18.081], [3.017, 1.354, 18.233], [9.876, 5.831, 17.567], [4.511, 10.035, 23.238], [1.641, 8.29, 19.929], [6.779, 3.446, 17.826], [1.706, 4.792, 19.824], [8.267, 4.812, 18.397], [1.928, 1.286, 22.131], [9.765, 6.536, 23.234], [8.667, 3.426, 15.64], [5.809, 4.784, 23.607], [4.441, 4.818, 19.743], [4.512, 6.534, 23.237], [5.764, 3.034, 21.653], [8.215, 1.113, 18.248], [9.659, 4.791, 19.854], [4.385, 10.279, 17.937], [3.367, 8.285, 23.659], [3.431, 1.238, 15.94], [0.56, 1.286, 23.602], [6.929, 1.352, 19.87], [1.783, 6.667, 17.818], [9.649, 1.192, 19.86], [0.26, 2.978, 19.571], [3.039, 10.036, 21.847], [8.288, 10.036, 21.85], [5.808, 8.285, 23.612], [8.023, 8.206, 18.641], [7.178, 9.777, 18.215], [4.333, 6.513, 17.94], [0.586, 10.056, 16.198], [0.014, 3.098, 16.171], [4.349, 4.398, 13.363], [1.784, 9.997, 17.795], [10.275, 8.47, 16.124], [5.013, 9.807, 14.214], [2.286, 1.037, 14.447], [5.083, 0.054, 15.932], [6.983, 2.866, 15.999], [2.76, 5.171, 14.347], [7.232, 6.605, 18.155], [9.341, 2.959, 18.041], [1.849, 9.747, 14.653], [6.886, 1.101, 16.571], [4.395, 1.319, 19.82], [9.222, 6.339, 14.571], [2.027, 6.999, 14.914], [3.39, 4.774, 16.112], [3.343, 8.566, 14.005]]}, "structure_after_r2SCAN": {"cell_angstrom": [10.5, 10.5, 29.0], "elements": "O O O Si O Si Si Si Si O O O Si O O Si O O Si O Si O O Si O Si O Si O Si O O O O O Si O O Si O Si O O O O O O Si O O O O O O O Si O Si Si Si Si O Si O O O O O Si O O O O Hf O Hf Hf O O O O O O O O O Hf Hf O O O Hf O Hf O O O O Hf O Hf O O O Hf O Hf Hf O O O O Hf Hf Hf O Hf Hf O Hf O O O Hf Hf Hf O O O Hf O Hf O O O O O O O O Hf O O O Ga O O Ga Zr O O O O Ga Zr Ga Zr O O O O O O O O Zr", "tags": "1010011110010111110000110000100011111101010100100001000111101011010101002212212212222111212111222221221121112122122111121111221212211121211112221111111111111111111111", "positions_angstrom": [[1.454, 5.465, 12.363], [8.64, 5.703, 7.617], [2.043, 9.759, 9.234], [5.654, 4.928, 6.807], [6.681, 10.021, 8.916], [5.935, 0.917, 9.185], [0.309, 4.354, 11.862], [2.574, 6.314, 11.44], [1.604, 4.808, 9.3], [6.353, 4.644, 8.254], [8.553, 8.902, 7.499], [0.738, 2.881, 12.33], [1.719, 0.686, 8.598], [8.844, 1.822, 11.393], [7.925, 7.093, 12.499], [9.339, 0.271, 11.228], [4.782, 0.457, 10.241], [0.364, 0.318, 11.779], [2.967, 1.622, 6.029], [2.766, 3.223, 5.718], [8.082, 9.222, 8.996], [2.188, 3.916, 8.087], [7.991, 7.988, 10.034], [1.417, 1.552, 11.601], [8.873, 7.211, 5.47], [7.969, 4.474, 8.464], [9.904, 9.843, 5.458], [2.728, 4.519, 6.671], [9.38, 4.829, 12.416], [0.227, 0.651, 5.999], [0.451, 7.987, 6.839], [4.494, 1.259, 5.535], [6.168, 2.731, 14.586], [9.162, 10.273, 9.687], [8.226, 4.175, 10.027], [2.76, 8.348, 9.427], [1.613, 1.649, 9.958], [6.121, 8.893, 11.592], [8.563, 2.838, 6.076], [3.62, 9.413, 12.125], [8.208, 5.837, 6.046], [6.809, 2.004, 9.917], [2.876, 1.287, 7.623], [7.139, 5.09, 13.924], [8.455, 3.114, 7.69], [5.592, 3.574, 5.942], [2.878, 5.248, 10.242], [9.53, 8.482, 6.285], [0.432, 0.506, 7.614], [6.58, 5.996, 5.999], [1.726, 0.815, 5.337], [3.65, 6.677, 12.59], [4.114, 5.325, 6.933], [0.811, 6.047, 8.626], [7.326, 1.817, 5.66], [7.641, 8.38, 11.594], [6.796, 3.352, 12.081], [6.128, 3.877, 13.435], [4.743, 9.488, 10.988], [1.43, 6.865, 7.374], [7.71, 2.868, 10.88], [1.761, 5.754, 6.222], [8.478, 5.833, 13.36], [0.444, 4.24, 10.256], [8.563, 4.352, 5.39], [1.979, 7.598, 10.664], [5.712, 1.647, 7.774], [4.314, 8.444, 9.808], [5.797, 2.002, 6.203], [8.54, 9.65, 12.099], [2.737, 7.598, 8.004], [9.898, 2.016, 5.695], [8.88, 2.978, 21.609], [10.353, 9.976, 22.993], [2.732, 1.438, 12.543], [10.355, 2.977, 22.993], [2.516, 8.226, 21.89], [5.006, 8.296, 19.372], [1.149, 4.725, 23.361], [3.629, 6.476, 21.606], [1.974, 2.899, 17.605], [6.35, 6.478, 21.412], [9.208, 1.228, 23.422], [3.957, 4.727, 23.42], [8.878, 6.48, 21.609], [1.079, 1.287, 15.231], [6.034, 3.014, 19.302], [3.72, 8.198, 17.767], [1.148, 8.227, 23.364], [10.262, 8.192, 19.05], [6.349, 9.977, 21.412], [6.149, 10.005, 19.35], [1.242, 4.543, 15.002], [1.002, 6.442, 19.203], [1.103, 2.976, 21.405], [6.397, 1.226, 23.368], [3.631, 2.977, 21.605], [9.209, 8.229, 23.422], [5.103, 2.976, 22.996], [4.62, 2.979, 17.808], [7.766, 1.228, 21.897], [3.956, 1.228, 23.419], [7.453, 8.173, 19.876], [4.451, 8.56, 15.932], [7.768, 4.728, 21.895], [10.361, 0.118, 17.442], [6.149, 6.487, 19.3], [0.915, 9.99, 19.216], [1.1, 9.976, 21.406], [7.501, 4.72, 19.776], [1.101, 6.477, 21.407], [9.21, 4.729, 23.421], [0.543, 6.604, 15.635], [7.764, 8.228, 21.899], [2.518, 4.725, 21.89], [2.251, 1.211, 19.64], [3.637, 4.817, 17.888], [3.55, 1.299, 17.99], [10.387, 5.798, 17.4], [5.1, 9.976, 22.996], [2.214, 8.244, 19.7], [7.349, 3.288, 17.653], [2.257, 4.729, 19.602], [8.8, 4.736, 18.195], [2.517, 1.227, 21.889], [10.354, 6.477, 22.993], [9.127, 3.36, 15.425], [6.398, 4.726, 23.366], [5.0, 4.759, 19.527], [5.101, 6.475, 22.996], [6.352, 2.976, 21.411], [8.713, 1.087, 18.016], [10.201, 4.725, 19.644], [4.922, 10.22, 17.707], [3.956, 8.227, 23.418], [3.879, 1.151, 15.732], [1.148, 1.228, 23.361], [7.479, 1.287, 19.653], [2.307, 6.613, 17.63], [10.184, 1.151, 19.652], [0.808, 2.912, 19.345], [3.628, 9.977, 21.606], [8.877, 9.978, 21.609], [6.396, 8.227, 23.371], [8.588, 8.142, 18.368], [7.747, 9.728, 18.0], [4.858, 6.454, 17.732], [1.027, 9.994, 16.028], [0.478, 3.026, 15.971], [4.594, 4.263, 13.215], [2.296, 9.93, 17.582], [10.645, 8.43, 16.017], [5.376, 9.769, 13.988], [2.701, 0.953, 14.264], [5.566, 0.001, 15.692], [7.467, 2.775, 15.791], [3.078, 5.132, 14.191], [7.772, 6.538, 17.908], [9.882, 2.915, 17.824], [2.25, 9.678, 14.548], [7.41, 0.999, 16.313], [4.942, 1.252, 19.586], [9.44, 6.337, 14.536], [2.373, 6.978, 14.776], [3.8, 4.752, 15.916], [3.707, 8.471, 13.895]]}, "run_times": ["melt and quench of 2 cells with the learned potential PET-MAD, 64 runs (166 atoms): 2,154 to 4,766 s each on 4 vCPUs (AMD EPYC, Intel Xeon).", "r²SCAN relaxation, 128 runs (166 atoms): 99 to 749 s each on 16 vCPUs (AMD EPYC, Intel Xeon).", "HSE06 single point, 4 runs (166 atoms): 464 to 892 s each on 16 vCPUs (AMD EPYC, Intel Xeon)."]}